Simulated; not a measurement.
{"formula": "FeRh6Pt", "space_group": "P4/mmm", "property": "magnetic moments under pressure", "method": {"name": "r²SCAN, from cells of slightly less and more volume with the shape and atoms relaxed, at 0 K", "program": "dft", "known_error": "In our tests of r²SCAN on three strongly magnetic metals, the net moment's fall with pressure was within 12% of the measured one in two of them, but three times too small in YFe₂, and in 29 crystals whose d ln m/d ln V was 1 or more, another meta-GGA found no magnetic order in half, and typically differed by a factor of two in the rest."}, "notes": ["The values leave out spin–orbit coupling.", "The remaining notes are on the crystal's structure and ground state.", "r²SCAN puts the magnetic metals Cr, Fe and Co too low in energy beside many of their compounds, so one that has been made can seem unstable, most of all where that element is among its competing phases.", "A non-collinear magnetic order, of which none was calculated, may be lower.", "r²SCAN can give a metal moments that are too large, or that the real one lacks, and can choose the wrong order."], "values": {"log_moment_slope_with_log_volume": 0.5, "hydrostatic_bulk_modulus_GPa": 261}, "structure": {"cell": {"a": 5.38, "c": 3.81}, "sites": [["Fe", "1a", 0, 0, 0], ["Rh", "2f", 0, 0.5, 0], ["Rh", "4k", 0.2464, 0.2464, 0.5], ["Pt", "1c", 0.5, 0.5, 0]], "relaxed_in": "r²SCAN", "starting_structure": "a calculated one from the Alexandria database"}, "ground_state": {"method": "r²SCAN", "program": "dft", "energy_above_hull_meV_per_atom": 51, "magnetic_order": "antiferromagnetic"}, "notes_on_the_results": {"notes": ["With 2% less and more volume (steps of 0.02 in ln V), and the shape and atoms relaxed, in the same magnetic order, the pressure changes by +5.48 and −4.96 GPa, which is a bulk modulus of 261 GPa. Each 1% of volume changes a by 0.33% and c by 0.35%.", "The integral of the spin density's size, which is 0.49 μB per atom, changes by −1.02% when squeezed and by +0.96% when stretched, so d ln m/d ln V is 0.50."]}, "run_times": {"this_property": ["r²SCAN relaxation in a fixed cell, 5 runs (16 atoms, 8×8×8 k-mesh, spin-polarised): from 22 s (1 step) to 62 s (2 steps) on 16 vCPUs, summing to 3.5 min."]}}